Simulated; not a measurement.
{"material": "amorphous Si₅₄N₄₆ at 2.385 g/cm³", "family": "covalent amorphous films", "design": {"base": "Si", "second": "N", "second_percent": 46, "third": null, "third_percent": 0, "fourth": null, "fourth_percent": 0, "packing": 84}, "nominal_atomic_percent": {"N": 46.0, "Si": 54.0}, "method": "One cell of this glass, which learned potentials quenched from the melt and DFT then relaxed. One cell's values scatter about the glass's. Springs hindered gas molecules from forming while it was hot, and where there is Si they also hinder any O from bonding to C or H. The density is an input. So fast a quench leaves far more dangling bonds than a real film has, and the composition may really crystallise or unmix. VASP then calculated the cells in r²SCAN+rVV10 at one k-point, without spin. A cell counts as relaxed if no force is over 0.15 eV/Å. A learned potential proposes how the ions follow a strain or a field, and directions in which it slides are pinned. That can leave one cell's modulus a fifth too high. The moduli are Voigt's averages, an upper bound. Neighbours are counted within 0.4 Å of the sum of their covalent radii but not across four-membered rings, and their means are over the atoms other than hydrogen. The mean bond length averages each kind of bond's median, and leaves out bonds to hydrogen. The formation energy is from the elements' crystals and molecules, whose runs had their own cutoff and k-meshes, with no correction. The electrons' responses are plain r²SCAN's. The spectrum is of independent electrons on a finer mesh, with the empty bands raised by HSE06's shift. The index is at 633 nm, from ε∞ in a finite field, with that spectrum's dispersion. A defect's absorption can pull a cell's index below √ε∞.", "check_against_measurements": {"summary": "Against measurements on deposited films, at their measured densities, this method's mean error, and its root-mean-square error in a change, were: Young's modulus 15% high and 31% (9 cases, and 4 with no value); index 31% high and 76% (10 cases, and 7 with no value); dielectric constant κ 4% low and 23% (13 cases, and 1 with no value). Over amorphous materials of all sorts, they were 1% high and 2% for 50 bond lengths, and 1% high and 13% for 53 coordination numbers. The index did no better than predicting no change. No formation energy or thermal conductivity was compared.", "properties": {"Young's modulus": {"bar": "missed, with an error in a change of 31%, against a bar of 22% and 143% for predicting no change", "least_change_taken_as_resolved": "37%"}, "dielectric constant κ": {"bar": "missed, with an error in a change of 23%, against a bar of 15% and 40% for predicting no change", "least_change_taken_as_resolved": "27%"}, "mean bond length": {"bar": "missed, with an error in a change of 2.7% among films, against a bar of 2% and 22% for predicting no change", "least_change_taken_as_resolved": "4%"}, "mean coordination number": {"bar": "missed, with an error in a change of 13% (15% among films), against a bar of 10% and 69% for predicting no change", "least_change_taken_as_resolved": "17%"}}, "failed": {"refractive index": "an error in a change of 76%, against a bar of 3.5% and 18% for predicting no change"}}, "atoms_in_the_cell": {"N": 46, "Si": 54}, "density_g_per_cm3": 2.385, "youngs_modulus_gpa": 152.857, "mean_coordination": 3.42, "mean_bond_length_angstrom": 1.884, "formation_energy_ev_per_atom": -0.702, "pressure_gpa": -6.294, "static_dielectric_constant": 10.674, "refractive_index": 2.788, "bulk_modulus_gpa": 87.05, "shear_modulus_gpa": 63.303, "electronic_dielectric_constant": 6.746, "hse06_gap_between_levels_at_gamma_ev": 1.131, "failures": [], "structure_from_the_learned_potential": {"cubic_cell_side_angstrom": 11.459, "positions_angstrom": {"N": [[5.944, 10.328, 10.256], [5.319, 3.479, 10.789], [9.743, 6.006, 0.406], [1.064, 5.33, 0.105], [11.153, 6.938, 9.693], [0.933, 1.366, 11.082], [10.256, 3.6, 4.044], [0.223, 6.057, 2.669], [2.641, 2.954, 1.453], [10.186, 5.844, 7.46], [1.089, 7.671, 4.335], [8.585, 11.017, 9.336], [6.901, 2.941, 8.725], [3.976, 4.048, 3.951], [11.176, 1.131, 2.145], [2.372, 0.286, 1.861], [0.824, 5.151, 5.476], [3.887, 1.391, 3.685], [3.043, 6.718, 6.178], [2.476, 3.365, 10.285], [5.525, 5.259, 6.017], [9.723, 1.798, 11.008], [3.709, 5.348, 0.462], [2.812, 9.527, 5.729], [0.619, 8.214, 7.044], [5.293, 2.371, 6.051], [1.192, 2.19, 8.13], [9.799, 6.308, 4.788], [2.875, 0.944, 6.238], [0.771, 11.241, 4.454], [1.323, 5.655, 8.273], [9.823, 10.956, 0.275], [6.968, 9.475, 7.595], [4.008, 9.93, 3.281], [4.176, 2.149, 8.475], [5.193, 10.999, 5.467], [5.281, 11.178, 1.534], [5.352, 8.202, 5.032], [6.415, 0.439, 7.729], [1.206, 2.938, 3.68], [3.026, 3.839, 6.622], [3.962, 1.125, 11.097], [8.119, 3.932, 11.197], [10.676, 3.706, 1.305], [11.025, 3.909, 9.799], [6.996, 1.175, 11.027]], "Si": [[7.881, 5.614, 0.443], [8.65, 0.465, 10.795], [10.885, 0.886, 0.449], [5.225, 9.463, 2.064], [5.853, 8.636, 10.774], [7.298, 5.03, 6.137], [5.337, 4.995, 0.13], [4.01, 2.551, 10.108], [7.438, 6.934, 9.985], [1.918, 8.046, 5.813], [5.489, 0.221, 11.363], [0.051, 6.863, 7.983], [9.739, 7.308, 10.685], [4.496, 3.882, 5.64], [8.567, 8.838, 7.102], [0.604, 5.479, 9.899], [2.428, 4.262, 0.328], [11.169, 2.79, 2.718], [4.337, 9.607, 4.918], [5.756, 2.012, 7.746], [1.405, 7.386, 2.6], [11.135, 5.377, 1.221], [6.703, 8.308, 3.747], [3.823, 8.535, 0.432], [2.779, 2.255, 7.396], [4.378, 1.059, 5.316], [0.176, 10.025, 7.24], [2.909, 2.851, 3.208], [0.981, 2.577, 9.79], [0.857, 11.326, 2.695], [11.242, 2.253, 6.943], [9.793, 3.463, 11.265], [7.771, 4.367, 8.256], [0.031, 6.282, 4.397], [6.909, 2.846, 10.492], [6.633, 10.769, 6.395], [8.934, 4.838, 4.259], [4.616, 6.651, 5.332], [10.554, 9.449, 11.209], [7.172, 5.889, 2.802], [2.466, 1.4, 0.58], [1.858, 11.003, 5.898], [3.526, 6.642, 1.674], [6.946, 10.687, 8.854], [8.482, 10.028, 5.049], [10.086, 4.171, 8.099], [4.75, 5.562, 3.325], [9.897, 9.9, 8.866], [0.914, 9.312, 1.288], [3.908, 0.046, 2.598], [10.713, 11.178, 5.423], [0.308, 3.552, 5.047], [2.094, 5.295, 6.703], [9.035, 6.593, 6.356]]}}, "structure_relaxed_by_dft": {"cubic_cell_side_angstrom": 11.459, "positions_angstrom": {"N": [[5.902, 10.337, 10.254], [5.313, 3.446, 10.833], [9.746, 5.925, 0.368], [1.073, 5.333, 0.112], [11.159, 6.929, 9.693], [0.946, 1.38, 11.088], [10.267, 3.587, 4.054], [0.208, 6.047, 2.668], [2.657, 2.971, 1.453], [10.192, 5.825, 7.468], [1.079, 7.66, 4.339], [8.57, 10.984, 9.339], [6.897, 2.986, 8.753], [3.992, 4.076, 3.931], [11.195, 1.107, 2.136], [2.405, 0.307, 1.873], [0.842, 5.14, 5.473], [3.907, 1.416, 3.69], [3.051, 6.724, 6.173], [2.485, 3.388, 10.293], [5.541, 5.27, 6.024], [9.73, 1.791, 10.995], [3.732, 5.372, 0.483], [2.822, 9.528, 5.718], [0.628, 8.223, 7.049], [5.314, 2.391, 6.051], [1.209, 2.211, 8.132], [9.811, 6.28, 4.807], [2.881, 0.959, 6.228], [0.78, 11.199, 4.428], [1.342, 5.659, 8.27], [9.823, 10.935, 0.267], [6.975, 9.498, 7.554], [4.04, 9.95, 3.272], [4.185, 2.172, 8.469], [5.194, 11.017, 5.476], [5.296, 11.191, 1.522], [5.381, 8.216, 5.017], [6.419, 0.461, 7.735], [1.217, 2.935, 3.686], [3.044, 3.844, 6.61], [3.95, 1.124, 11.086], [8.111, 3.886, 11.246], [10.699, 3.675, 1.308], [11.05, 3.905, 9.796], [7.001, 1.161, 11.02]], "Si": [[7.861, 5.573, 0.435], [8.651, 0.455, 10.788], [10.893, 0.875, 0.434], [5.217, 9.445, 1.982], [5.718, 8.699, 10.967], [7.308, 5.028, 6.179], [5.354, 4.929, 0.224], [4.009, 2.552, 10.106], [7.398, 6.819, 9.921], [1.925, 8.048, 5.804], [5.485, 0.23, 11.349], [0.055, 6.856, 7.99], [9.704, 7.247, 10.658], [4.514, 3.898, 5.634], [8.563, 8.836, 7.073], [0.616, 5.469, 9.9], [2.446, 4.283, 0.335], [11.177, 2.767, 2.722], [4.354, 9.621, 4.904], [5.779, 2.044, 7.755], [1.366, 7.381, 2.602], [11.134, 5.351, 1.219], [6.694, 8.321, 3.687], [3.499, 8.692, 0.445], [2.792, 2.271, 7.388], [4.397, 1.077, 5.32], [0.162, 10.007, 7.233], [2.917, 2.865, 3.204], [0.996, 2.591, 9.797], [0.886, 11.302, 2.659], [11.243, 2.243, 6.96], [9.801, 3.469, 11.267], [7.744, 4.483, 8.378], [0.031, 6.26, 4.401], [6.906, 2.832, 10.51], [6.646, 10.816, 6.389], [8.923, 4.806, 4.3], [4.636, 6.665, 5.339], [10.501, 9.399, 11.192], [7.165, 5.885, 2.793], [2.479, 1.412, 0.584], [1.876, 11.012, 5.89], [3.508, 6.713, 1.652], [6.916, 10.669, 8.854], [8.457, 10.038, 4.997], [10.056, 4.147, 8.109], [4.728, 5.618, 3.327], [9.878, 9.869, 8.863], [1.014, 9.275, 1.186], [3.948, 0.066, 2.603], [10.707, 11.108, 5.387], [0.315, 3.535, 5.065], [2.107, 5.297, 6.7], [9.041, 6.595, 6.369]]}}, "run_times": ["melt and quenches on learned NEPs in LAMMPS, and an anneal on PET-MAD-S 1.6, 6 runs (100 atoms): 4,054 to 4,363 s each on 4 vCPUs (AMD EPYC).", "r²SCAN+rVV10 relaxation in VASP, 6 runs (100 atoms): 548 to 726 s each on 16 vCPUs (AMD EPYC).", "r²SCAN response to a field in VASP, 4 runs (100 atoms): 944 to 2,014 s each on 16 vCPUs (AMD EPYC, Intel Xeon).", "r²SCAN response to a field in VASP (again, by damped steps, as the Born charges had missed their sum rule), 4 runs (100 atoms): 3,948 to 5,540 s each on 16 vCPUs (AMD EPYC).", "r²SCAN+rVV10 force constants in VASP, 4 runs (100 atoms): 795 to 1,900 s each on 16 vCPUs (AMD EPYC).", "r²SCAN+rVV10 elastic constants in VASP, 6 runs (100 atoms): 796 to 1,390 s each on 16 vCPUs (AMD EPYC).", "HSE06 levels in VASP, 4 runs (100 atoms): 101 to 151 s each on 16 vCPUs (AMD EPYC).", "r²SCAN optical spectrum in VASP, 4 runs (100 atoms): 375 to 786 s each on 16 vCPUs (AMD EPYC)."]}